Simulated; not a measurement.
{"step": "AlBrI* → AlBr* + I*", "face": "Al₃Ti(110)", "about": "Part of a network of reactions for the thermal atomic layer deposition of Al3Ti on itself. The slab was cut from the crystal at rev-vdW-DF2's lattice (a = 3.833, c = 8.610 Å), and is 8.1 Å thick, with its lowest 57% of atoms held and Al outermost. In rev-vdW-DF2 it had the lowest surface energy of 23 endings of 9 low-index faces that aren't polar, each in its smallest cell, at chemical potentials midway between those of the film's equilibria with its two neighbouring solids. In rev-vdW-DF2's tests of this slab with Cl, CO and an adatom, a finer k-mesh than the energies' moved an energy of adsorption by up to 0.03 eV (1.9%), a wider cell (where the site was the same) by 0.007 eV (0.5%), and more held layers by 0.07 eV (4.5%), where the percentages are of those energies' mean size.", "method": "Plane-wave PAW DFT in our DFT code. rev-vdW-DF2 made the structures and vibrations, from starts that learned potentials proposed, and r²SCAN+rVV10, optB88-vdW and RPBE are single points on those structures. optB88-vdW is close kin to rev-vdW-DF2, so their agreement shows little, and RPBE has no dispersion, so it binds large fragments too weakly. A star marks what is adsorbed. Each fragment is alone in its cell on a clean face, where a film that grows is crowded and rough. Energies are electronic, with no zero-point energy unless they say so. The slab is Al66Ti18, with its lowest 48 atoms held, in a cell of 1.40 nm² by 25 Å, with a dipole correction. Its k-mesh is 2×2 shifted for structures and 3×3 shifted for energies, which are extrapolated from a Gaussian smearing of 0.2 eV. Each energy had a search for lower electronic states. rev-vdW-DF2's also tested for a magnet, and the other methods have spin only where it found one. Wavenumbers are with the slab held still, so by the reduced mass the stretch of a bond to one of its atoms is too low, by up to about half where that atom is much the lighter. Reactants and products are each at their lowest found, and apart, from runs that aren't among those timed here. Atoms count as bonded within 1.22 times the sum of their covalent radii plus 0.1 Å, and hollows of different stacking aren't told apart.", "search": "The learned potential PET-MAD began 18 scans and 40 guesses with the bonds half made, and refined the lowest, which it also tried at 24 other places. Another learned potential climbed from 32 copies of the lowest tops. DFT tried 2 of the lowest paths, and a lower one may exist. Moves between sites and conformers are taken to be faster than the step. One calculator jumped between all these structures, which is the likely cause of any warning on its trajectory's energy.", "known_errors": ["Against 15 barriers of small molecules on Ru, Rh, Ir and NiAl, derived from measurements (three are those of functionals that match molecular beams, one of them RPBE), the mean absolute error was 0.41 eV (46% of the mean size) in rev-vdW-DF2, 0.50 (55%) in r²SCAN+rVV10, 0.35 (39%) in optB88-vdW and 0.16 (18%) in RPBE. On average rev-vdW-DF2 put the 7 from the gas 0.56 eV (77%) too low, the 5 splittings on the surface 0.29 eV (31%) too low and the 3 recombinations 0.28 eV (22%) too high. In rev-vdW-DF2, 29 differences between them of over 0.2 eV (0.87 on average) were 58% off, and 86% had the right sign. So rev-vdW-DF2 missed our pass mark (0.2 eV and 25%, with differences under 50% off and 85% right in sign). RPBE met it. Trends between faces are barely tested. No measured case had a halogen, a precursor or a large ligand, or was on Mo or a silicide.", "In all 26 whole reactions that were checked against tabulated enthalpies (of metal halides, carbonyls and RuO₄), all four methods put the way from the gaseous precursor to the film too far uphill, by a mean 1.6 to 1.9 eV a molecule (47% to 57% of the mean size). Their spread doesn't show this error, and how it's shared among the steps is unknown.", "A random 162 steps were searched again on PET-MAD alone, about three times as hard and from another seed. In rev-vdW-DF2 its top was over 0.1 eV lower (about 14% of a typical barrier) in 24, and that much higher in 11. Only 10 of the lower ones were converged saddles that lead to the products, and those were at most 0.5 eV lower.", "As a test of the program alone, VASP made r²SCAN+rVV10 single points on the same structures for 1099 steps of smaller fragments without spin. Its barriers differed from our DFT code's by a mean 0.004 eV (0.6% of their mean size), and by at most 0.03."], "outcome": "The top is a saddle that was converged on DFT's forces, with a negative curvature along its mode. DFT relaxations from its two sides gave the structures before and after it. Those could stop at 0.05 eV/Å, so either may be a shelf and no true minimum.", "top_above_the_reactants_eV": {"rev-vdW-DF2": 0.24, "r²SCAN+rVV10": 0.24, "optB88-vdW": 0.23, "RPBE": 0.21, "range": "0.03 eV, 13% of their mean size (0.01 eV without RPBE)"}, "reaction_energy_eV": {"rev-vdW-DF2": 0.28, "r²SCAN+rVV10": 0.27, "optB88-vdW": 0.27, "RPBE": 0.18, "range": "0.10 eV, 40% of their mean size (0.01 eV without RPBE)", "signs": "agree"}, "rates": {"about": "By transition-state theory, at kT/h over the highest in free energy of the top and the two sides, with no tunnelling, diffusion or count of equivalent paths. Where two fragments meet, a constant is per site, and is to be multiplied by both coverages. The adsorbate's atoms vibrate harmonically on a rigid slab, with imaginary modes and those under 50 cm⁻¹ raised to that, which understates the entropy of what is loosely bound.", "°C": [200, 300, 400], "forward": {"rev-vdW-DF2_zero_point_change_to_the_top_eV": -0.01, "rev-vdW-DF2_prefactor_over_the_top_at_300_°C_per_s": "3.1e+12", "log10_rate_constant_per_s": {"rev-vdW-DF2": [10.0, 10.5, 10.8], "r²SCAN+rVV10": [10.0, 10.4, 10.7], "optB88-vdW": [10.1, 10.5, 10.8], "RPBE": [10.3, 10.7, 11.0], "range": [0.3, 0.3, 0.3], "range_without_RPBE": [0.1, 0.1, 0.1]}}, "backward": {"rev-vdW-DF2_zero_point_change_to_the_top_eV": 0.0, "rev-vdW-DF2_prefactor_over_the_top_at_300_°C_per_s": "1.7e+12", "log10_rate_constant_per_s": {"rev-vdW-DF2": [12.7, 12.7, 12.6], "r²SCAN+rVV10": [12.6, 12.5, 12.5], "optB88-vdW": [12.7, 12.6, 12.6], "RPBE": [12.0, 12.0, 12.1], "range": [0.7, 0.7, 0.5], "range_without_RPBE": [0.1, 0.2, 0.1]}}}, "in_rev-vdW-DF2": {"apart": {"AlBrI*": "Al to 4 Al and 1 Ti; Br to 1 Al; I to 1 Al", "AlBr*": "Al to 4 Al and 1 Ti", "I*": "I to 2 Al"}, "along_the_path": {"before": {"eV_against_the_top_on_the_structures_mesh": -0.23, "parting_Al1–I3_Å": 2.65, "bonded": "Al to 4 Al and 1 Ti; Br to 1 Al; I to 1 Al"}, "top": {"eV_against_the_top_on_the_structures_mesh": 0.0, "parting_Al1–I3_Å": 3.33, "bonded": "Al to 4 Al and 1 Ti; I to 2 Al"}, "after": {"eV_against_the_top_on_the_structures_mesh": -0.01, "parting_Al1–I3_Å": 3.75, "bonded": "Al to 4 Al and 1 Ti; I to 2 Al"}}, "at_the_top": {"bonds_to_the_slab_Å": {"Al1–Ti(s)": [2.56], "Al1–Al(s)": [2.9, 2.9, 2.92, 2.93], "I3–Al(s)": [2.79, 2.97]}, "own_bonds_Å": {"Al1–Br2": 2.29}, "bader_charge_e": -0.83, "bader_charges_e": {"Al1": 0.59, "Br2": -0.77, "I3": -0.66}, "work_function_eV": {"clean": 4.3, "with_it": 4.65}, "d_band_centre_of_the_bonded_atoms_when_clean_eV": 1.23, "largest_move_of_a_slab_atom_Å": 0.08, "wavenumbers_cm-1": "25i 23 28 45 77 99 134 171 430", "structure_Å": "Al1 0.00 0.00 1.29; Br2 -0.82 0.34 3.40; I3 2.50 -1.81 2.53; Ti(s) 0.00 0.00 -1.27; Al(s) 1.40 2.19 -0.01; Al(s) -1.40 -2.20 -0.02; Al(s) -1.40 2.20 -0.04; Al(s) 1.37 -2.21 0.01; Al(s) 4.09 -2.13 0.04"}}, "notes": ["In rev-vdW-DF2, optB88-vdW the top lies below the reactants or the products, so the barrier is only the rise to the higher of those."], "run_times": ["a search for a fragment's poses with the learned potential PET-MAD (87 atoms): 313 s on 16 vCPUs (AMD EPYC).", "a search for a step's saddles with the learned potential PET-MAD (87 atoms): 542 s on 16 vCPUs (Intel Xeon).", "rev-vdW-DF2 search for a saddle and its ends in our DFT code, with the learned potential PET-MAD choosing the steps (87 atoms): 1,414 s on 16 vCPUs (Intel Xeon).", "rev-vdW-DF2 relaxation of a slab in our DFT code (84 atoms): 22 s on 16 vCPUs (AMD EPYC).", "rev-vdW-DF2 single point on a slab in our DFT code, with a search for lower electronic states, 3 runs (84 to 87 atoms): 16 to 303 s each on 16 vCPUs (AMD EPYC, Intel Xeon).", "r²SCAN+rVV10 single point on a slab in our DFT code, with a search for lower electronic states, 2 runs (84 to 87 atoms): 87 to 101 s each on 16 vCPUs (AMD EPYC).", "optB88-vdW single point on a slab in our DFT code, with a search for lower electronic states, 2 runs (84 to 87 atoms): 23 to 75 s each on 16 vCPUs (AMD EPYC).", "RPBE single point on a slab in our DFT code, with a search for lower electronic states, 2 runs (84 to 87 atoms): 21 to 40 s each on 16 vCPUs (AMD EPYC).", "searches for saddles and their ends with a learned potential, and not DFT (87 atoms): 32 s on one shared H100.", "rev-vdW-DF2 force constants of an adsorbate by finite differences in our DFT code (87 atoms): 181 s on 16 vCPUs (AMD EPYC)."]}